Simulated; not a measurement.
{"formula": "AgTlAt2", "space_group": "I4/mcm", "property": "spin–orbit splittings at the band edges", "method": {"name": "r²SCAN with spin–orbit coupling", "program": "dft", "known_error": "In our tests on 11 semiconductors with no atom heavier than tellurium, r²SCAN's split-off energies were typically 5% under the measured ones (in Carrier and Wei, arXiv:cond-mat/0403409), while its gaps are usually too narrow, and its spin splittings have had only one test against measurement (Sakano et al., arXiv:1205.3005)."}, "notes": ["The bands, and so the gap, were made self-consistent with spin–orbit coupling, with no atom moved.", "The crystal has an inversion, which with time reversal keeps every level twofold, so no band's spins are split.", "Coordinates of k are in the reciprocal axes of the conventional cell.", "The remaining notes are on the crystal's structure and ground state.", "Nearly all the compounds of At from which the hull is built are copies of like elements' compounds, so a missing competing phase is likelier than usual.", "Spin–orbit coupling, left out unless a result names it, is strong in At. In our r²SCAN tests it raised four astatides' formation energies by 0.2 eV per At atom, lowered KAtF₄'s by as much, and narrowed the astatides' gaps by up to 0.9 eV.", "The ground state's two gaps alone don't show whether spin–orbit coupling has inverted the bands.", "The gap in r²SCAN+rVV10 is typically 20 to 30% too narrow, by our tests.", "With spin–orbit coupling a gap in r²SCAN+rVV10 is usually too narrow, unless the bands are inverted, so it needn't be nearer the real one than the gap without."], "caution": "Some of these results are doubtful; see the notes after them.", "structure": {"cell": {"a": 8.449, "c": 7.834}, "sites": [["Ag", "4b", 0, 0.5, 0.25], ["Tl", "4a", 0, 0, 0.25], ["At", "8h", 0.1846, 0.6846, 0]], "relaxed_in": "r²SCAN+rVV10", "starting_structure": "a guess, made by putting other elements into another crystal's structure, with its cell estimated from like compounds, by learned potentials and a fit to DFT's volumes"}, "values": {"r²SCAN_gap_without_the_coupling_eV": 1.44, "r²SCAN_gap_with_the_coupling_eV": 0.91, "valence_top_at": "zone-boundary point k = (1, 0, 0)", "conduction_bottom_at": "zone-boundary point k = (1, 0, 0)", "valence_spin_splitting_meV": 0, "valence_spin_splitting_coefficient_α_eV_Å": 0, "conduction_spin_splitting_meV": 0, "conduction_spin_splitting_coefficient_α_eV_Å": 0}, "ground_state": {"method": "r²SCAN+rVV10", "program": "dft", "energy_above_hull_meV_per_atom": 6, "magnetic_order": "none"}, "notes_on_the_results": {"notes": ["In so narrow a gap the coupling may have inverted the bands, which this calculation doesn't check.", "Without the coupling, neither edge is a threefold level that lies clear of the other bands, so no split-off energy is given."]}, "run_times": {"this_property": ["r²SCAN single point, 2 runs (8 atoms): 9 s (32 k-points) and 32 s (192 k-points) on 4 vCPUs (Intel Xeon).", "r²SCAN single point with band energies, 2 runs (8 atoms, 32 k-points): 6 s (bands at 3 k-points) and 32 s (bands at 36 k-points) on 4 vCPUs.", "r²SCAN+SOC single point with band energies (8 atoms, 32 k-points, with a search for the band edges over many further k-points): 68 s on 16 vCPUs (AMD EPYC).", "Together these used 23 vCPU-minutes."]}}